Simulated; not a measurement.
{"formula": "CsCdAsSe3", "space_group": "P2_1/c", "property": "point defect", "of": {"defect": "interstitial H"}, "method": {"name": "r²SCAN+rVV10 supercell at one k-point, searched from several starting structures in PBEsol, corrected for its size, and set against HSE06's band edges", "program": "VASP 6.6.1, with our DFT code for the band edges and the permittivity, and pydefect 0.10.1 for the correction", "known_error": "Hydrogen's levels were 0.07 eV from measured ones on average in eight semiconductors; formation energies were 0.5 eV off for Schottky and Frenkel pairs, nearly all in halides, and a like calculation of neutral oxygen vacancies was 0.8 eV off."}, "notes": ["Charges from +1 to −1 were calculated, in a supercell of 48 atoms whose images lie 12.5 Å apart. There, at one mean-value k-point, away from Γ, VASP relaxed eleven defect structures with PBEsol, and then, with r²SCAN+rVV10, the best at each charge that the defect held. A relaxation stops, often at its first step in the second functional, once it is predicted to gain under 4 meV more in the first or 8 meV in the second, and that gain is counted. One that runs out of steps may have up to 50 meV left. The size correction (after Kumagai and Oba) uses a static permittivity of 6.5 to 10.5 by axis.", "H₂ is taken as no richer than at 1000 K and 1 bar, and all else is at 0 K.", "Only its likeliest places were calculated, so a lower one may have been missed. Only the nearest neighbours are listed, so longer bonds may be left out. HSE06 often makes so wide a gap too narrow, by a few tenths of an eV or, in the widest, by over 2 eV, so levels may lie further from one edge or both than is given, and one just inside the true gap may be missed. The edges' error also passes into the formation energies of charged states, and of those with a shallow or localised carrier.", "The remaining notes are on the crystal's structure and ground state.", "The gap in r²SCAN+rVV10 is typically 20 to 30% too narrow, by our tests."], "caution": "Some of these results are doubtful; see the notes after them.", "values": {"host_band_gap_eV": 2.83, "stable_charges": [1, -1], "further_charges_may_be_stable": true, "transition_levels": [{"charges": "+1/-1", "above_valence_band_eV": 1.52, "below_conduction_band_eV": 1.31}], "formation_energy_with_fermi_level_at_valence_band_top_eV": {"+1": 0.17, "0": 1.75, "-1": 3.21}, "formation_energy_with_fermi_level_in_mid_gap_eV": 1.58, "growth_for_these_energies": {"favours_the_defect": "most", "chemical_potentials_from_elements_at_0_K_eV": {"H": -0.71}, "in_equilibrium_with": ["H₂ gas at 1000 K and 1 bar"]}, "capture_of_a_carrier": {"charge_before": -1, "captures": "hole", "zero_phonon_line_eV": 1.46, "relaxation_energy_eV": 0.87, "mean_phonon_energy_meV": null, "huang_rhys_factor": null, "classical_barrier_to_nonradiative_capture_eV": null, "emission_peak_if_radiative_eV": 0.59, "emission_width_at_300_K_eV": 0.51}}, "structure": {"cell": {"a": 10.377, "b": 6.886, "c": 14.674, "beta": 132.18}, "sites": [["Cs", "4e", 0.1169, 0.207, 0.1818], ["Cd", "4e", 0.4818, 0.1714, 0.1425], ["As", "4e", 0.4027, 0.6441, 0.0321], ["Se", "4e", 0.2085, 0.1148, 0.4719], ["Se", "4e", 0.2535, 0.6848, 0.3446], ["Se", "4e", 0.3387, 0.6533, 0.6341]], "relaxed_in": "r²SCAN+rVV10", "starting_structure": "a measured one from the Crystallography Open Database"}, "ground_state": {"method": "r²SCAN+rVV10", "program": "our DFT code", "energy_above_hull_meV_per_atom": 0, "magnetic_order": "none"}, "notes_on_the_results": {"notes": ["Aligned by the mean electrostatic potential, HSE06's valence-band top lies 0.26 eV below r²SCAN+rVV10's, and its conduction-band bottom 0.25 eV above r²SCAN+rVV10's, whose gap is 2.32 eV with the supercell's settings. Unless it is said below, a deep level stays put while those edges move, so its depth changes by that edge's shift.", "The level (+1/−1) takes more than one electron at once, but there the charge 0 lies 0.06 eV higher, so near that a negative U isn't shown.", "At a charge of +1, it has 1 Se at 1.49 Å. At a charge of −1, it has 2 As at 1.68 to 1.83 Å.", "At a charge of −1 the defect can capture a hole from the valence-band top, which frees 1.46 eV. The atoms then rearrange, by 16.3 amu^½ Å in mass-weighted distance, and give 0.87 eV to phonons, so the emission peaks at 0.59 eV. Of that relaxation, 0.13 eV is the correction for the cell's size, mostly for the ions' polarisation beyond it. The motion and its forces are only those within the cell. An atom moves by 1.5 Å or more, so that distance is too long if a like site lies nearer. By the forces that set off that motion, the phonons' mean energy is 13 meV, and so the Huang–Rhys factor is 69. That makes the band 0.25 eV wide at half its height in the cold, and 0.51 eV at 300 K. The two states' parabolas cross 0.10 eV up, which is the classical barrier to capture without light. Any error in HSE06's gap passes into these energies. This capture is at the level (0/−1), 1.46 eV above the valence-band top and 1.36 eV below the conduction-band bottom. That isn't among the levels above, since the state at a charge of 0 misses being stable by 0.06 eV where it comes nearest. In that state, with one unpaired electron and 61% of the atoms' spin on one As, it has 1 Se at 1.48 Å. One pair of parabolas doesn't describe so long a move, so the phonons' energy, the Huang–Rhys factor and the barrier can't be trusted. In our tests in GaN, this method's emission peaks were 0.15 to 0.9 eV too low.", "At a charge of −1 at least one starting structure didn't settle, or rearranged the whole cell, and is left out."]}, "run_times": {"this_property": ["Our DFT code, r²SCAN single point (24 atoms, 18 k-points): 27 s on 4 vCPUs (AMD EPYC).", "Our DFT code, r²SCAN single point (24 atoms, 54 k-points): 19 s on 16 vCPUs (AMD EPYC).", "Our DFT code, r²SCAN single point with band energies, 4 runs (24 atoms): from 15 s (45 k-points, bands at 4 k-points) to 35 s (18 k-points, bands at 58 k-points) on 16 vCPUs, summing to 1.7 min.", "Our DFT code, HSE06 single point with band energies (24 atoms, 18 k-points, bands at 3 k-points): 6.3 min on 32 vCPUs (Intel Xeon).", "Our DFT code, r²SCAN DFPT Γ-point phonons, permittivity and Born charges with their ground state (24 atoms, 24 k-points, further k-points of its own for the field's response): 8.0 min on 16 vCPUs (Intel Xeon).", "pydefect, finite-size charge corrections, 12 runs: 2 to 3 s each on 4 vCPUs (AMD EPYC), summing to 25 s.", "Its runs, timed or not, include those on the perfect crystal, and any on an element, but not those behind its hull of competing phases."]}}